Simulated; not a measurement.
{"formula": "MnNi4In", "space_group": "F-43m", "property": "magnetic ground state among collinear orders", "method": {"name": "r²SCAN", "program": "dft", "known_error": "On metals of V to Ni other than oxides and halides in our tests, it told rightly whether a magnet has a net moment or is an antiferromagnet in 82 of 96, made strong magnets' net moments 14% too large on average, and gave moments to 13 of 22 that have no magnetic order. Its competing phases and elements may have used any of our builds. Put on one zero, their energies agreed within 0.13 meV per atom in nine of ten, but about one magnetic run in fifty ended in another state."}, "notes": ["The moments are spins alone, and a site's is that within a sphere whose radius is about 0.4 of its atom's shortest bond.", "Moments that are too large can reverse the polarisation's sign, as they do in iron.", "In our tests r²SCAN made most magnetic metals' net moments too large, a few by over half. A weak moment can be several times too large, and even a large one may not be real."], "caution": "Some of these results are doubtful; see the notes after them.", "values": {"magnetic_order": "ferromagnetic", "kind_of_order_is_decided_in_this_method": true, "net_moment_μB_per_formula_unit": 5.68, "magnetisation_T": 0.87, "site_moments_μB": {"Mn": 3.98, "Ni": 0.49, "In": -0.04}, "spin_polarisation_at_fermi_level_percent": -28, "list_of_orders": [{"order": "parallel spins", "energy_meV_per_magnetic_atom": 0}, {"order": "spins opposed in 1/4 of the Mn–Mn pairs at 4.76 Å and half at 6.73 Å", "energy_meV_per_magnetic_atom": 102}, {"order": "spins opposed in 2/3 of the Mn–Mn pairs at 4.76 Å and none at 6.73 Å", "energy_meV_per_magnetic_atom": 188}, {"order": "spins opposed in half of the Mn–Mn pairs at 4.76 Å and all at 6.73 Å", "energy_meV_per_magnetic_atom": 221}]}, "structure": {"cell": {"a": 6.734}, "sites": [["Mn", "4a", 0, 0, 0], ["Ni", "16e", 0.625, 0.625, 0.625], ["In", "4c", 0.25, 0.25, 0.25]], "relaxed_in": "r²SCAN", "starting_structure": "a calculated one from the Alexandria database"}, "ground_state": {"method": "r²SCAN", "program": "dft", "energy_above_hull_meV_per_atom": 77}, "notes_on_the_results": {"notes": ["By their coarse meshes of k-points, the list's energies can be several meV off.", "The polarisation is averaged over about 0.1 eV, and is negative since it favours the minority spin.", "This is the lowest state found from six collinear starts. The list's distances and energies, per Mn, are from rougher runs with fewer k-points, on the structure relaxed from parallel spins. With the two compared states relaxed and with the full k-points, the best other state of short period (spins opposed in 2/3 of the pairs at 4.76 Å and none at 6.73 Å) lies 184 meV per Mn higher. An order that turns over less often, as with two layers up and two down, or unevenly, as with one spin in four, lies closer to parallel spins, at +102 meV per Mn in the rougher runs, but isn't counted as the best other state. The list leaves out further states, from +235 up."]}}